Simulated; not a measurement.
{"conductor": "TiN (rock salt)", "space_group": "Fm-3m (225)", "shape": "a free-standing (111) film with both faces ending in Ti", "atoms_in_the_bare_cut's_repeat": "Ti8N7", "nominal_thickness_nm_at_r²SCAN's_lattice": 1.83, "series": ["The (111) films of TiN (rock salt) with both faces ending in Ti", "Conductors' bare films of about 1.8 nm in thickness"], "about": "The ballistic conductance counts the channels that are open along the current, with the atoms at rest. It's the most that this perfect periodic structure could pass, with ideal contacts, and isn't a resistivity: a real line conducts far less once it's longer than a mean free path, and roughness can scatter its surface's states most.", "method": "Plane-wave PAW DFT in VASP, in r²SCAN, PBEsol and RPBE, at 450 eV, with the datasets N and Ti_pv, about 15 Å of vacuum and no dipole correction. The structure is r²SCAN's, and in PBEsol and RPBE it's scaled evenly to that method's own bulk volume, without being relaxed again. The self-consistent run, which gives the work function, has a Gaussian smearing of 0.06 eV, and k-points that span 60 Å or more. In its fixed potential we took the bands and their slopes at 991 k-points in r²SCAN, on a mesh that is 3 times as fine near the Fermi level. Our own script then continued each level linearly across its cell of that mesh, found the chemical potential at 300 K, and averaged the number of open channels over the electrons' energies. The bulk's values are calculated likewise, along the same direction. The nominal thickness is that of a layer that holds the conductor's atoms at the bulk's mean volume for an atom. The excess energy is at 0 K, over as much of the bulk crystal as its atoms make, with the rest as Ti metal. That is a lower bound, as the conductor may form a richer compound before it can stand beside that element. 1 fΩ m² is 10⁻¹⁵ Ω m², and one quantum is 77.5 µS.", "structure_found_by": "It's a flat cut through the crystal. It keeps r²SCAN's bulk lattice along its plane, in the shortest repeat. PBEsol relaxed all its atoms, both as cut and from a shaken start with no symmetry. The shaken one ended no lower, to within 6 meV, so r²SCAN then relaxed the other. Longer repeats and other packings weren't searched, so it needn't be the lowest form, and a real film might reconstruct or break up. r²SCAN's relaxation has 0.1 eV of smearing, and k-points that span 40 Å or more. With those it also tried a start with parallel moments and one with mixed signs. The cell is 0.126 eV lower with moments, so it was relaxed again with them, and the other methods start from those. Each method's final run also started from larger moments, whose state is taken, with no further relaxation, if it's over 3 meV lower. Another magnetic order may be lower still.", "tests": "Our sums gave free electrons' exact conductance within 1% in one, two and three dimensions, but they can miscount at a node or a small gap, usually upwards, unless the mesh there is very fine. Several metals' bulk conductances are within about 1% of those that a second code, our DFT code, gave by another method, and CoSi's and CuAl2's within 3%. A finer mesh moved most tested bulks' by at most about 1%. In seven films, of Cu, Ru, Mo, NiAl, MoP, CoSi and NbAs, a cutoff of 600 eV, 5 Å more vacuum, denser k-points or a finer mesh for the bands moved r²SCAN's conductance by at most 1.1%, its excess energy by 0.4% and its work function by 0.03 eV (0.7%). ", "lab_check": "The conductance hasn't been checked against measurements. The work functions missed our check, on 24 clean faces of ten elements, in films of 1.5 nm or more, against Derry, Kern and Worth's recommended values (as arXiv:1902.07811 quotes them). On average r²SCAN's were 0.28 eV (5.9%) off, PBEsol's 0.20 eV (4.2%) and RPBE's 0.41 eV (8.7%), mostly too low, where our mark was 5%. Their changes between faces were 38 to 43% off, against a mark of 35%, though about 89% had the right sign.", "doubts": ["Some of these results are doubtful; see the notes after them."], "results": {"r²SCAN": {"ballistic_conductance_along": {"[10-1]": {"in_quanta_of_2e2_over_h_per_nm_of_width": 14.5, "per_area_of_the_cross_section_per_fOhm_m2": 0.613, "the_bulk's_per_fOhm_m2": 1.26, "over_the_bulk's": 0.488, "quanta_with_the_chemical_potential_shifted_by_eV": {"-0.2": 14.2, "-0.1": 14.7, "+0.1": 16.0, "+0.2": 17.3}, "percent_in_the_up_spin": 42, "conductivity_over_the_bulk's_if_all_states_had_one_lifetime": 0.266}, "[1-21]": {"in_quanta_of_2e2_over_h_per_nm_of_width": 14.1, "per_area_of_the_cross_section_per_fOhm_m2": 0.597, "the_bulk's_per_fOhm_m2": 1.28, "over_the_bulk's": 0.466, "quanta_with_the_chemical_potential_shifted_by_eV": {"-0.2": 13.8, "-0.1": 14.2, "+0.1": 15.7, "+0.2": 16.9}, "percent_in_the_up_spin": 42, "conductivity_over_the_bulk's_if_all_states_had_one_lifetime": 0.266}}, "density_of_states_at_the_chemical_potential_per_eV_and_atom_of_the_conductor": 0.391, "the_bulk's_density_of_states": 0.409, "work_function_eV": 4.52, "excess_energy_eV_per_atom": 0.118, "excess_energy_per_nominal_surface_J_m2": 1.82, "moments_in_the_atoms'_spheres_muB": {"least": -0.12, "most": 0.49, "sum": 0.78}}, "PBEsol": {"lengths_scaled_by": 0.9933, "ballistic_conductance_along": {"[10-1]": {"in_quanta_of_2e2_over_h_per_nm_of_width": 15.0, "per_area_of_the_cross_section_per_fOhm_m2": 0.637, "the_bulk's_per_fOhm_m2": 1.27, "over_the_bulk's": 0.502, "quanta_with_the_chemical_potential_shifted_by_eV": {"-0.2": 15.9, "-0.1": 15.0, "+0.1": 16.2, "+0.2": 16.8}, "percent_in_the_up_spin": 43, "conductivity_over_the_bulk's_if_all_states_had_one_lifetime": 0.261}, "[1-21]": {"in_quanta_of_2e2_over_h_per_nm_of_width": 14.6, "per_area_of_the_cross_section_per_fOhm_m2": 0.621, "the_bulk's_per_fOhm_m2": 1.3, "over_the_bulk's": 0.479, "quanta_with_the_chemical_potential_shifted_by_eV": {"-0.2": 15.5, "-0.1": 14.5, "+0.1": 15.9, "+0.2": 16.4}, "percent_in_the_up_spin": 43, "conductivity_over_the_bulk's_if_all_states_had_one_lifetime": 0.261}}, "density_of_states_at_the_chemical_potential_per_eV_and_atom_of_the_conductor": 0.417, "the_bulk's_density_of_states": 0.404, "work_function_eV": 4.58, "excess_energy_eV_per_atom": 0.116, "excess_energy_per_nominal_surface_J_m2": 1.81, "moments_in_the_atoms'_spheres_muB": {"least": -0.05, "most": 0.41, "sum": 0.74}}, "RPBE": {"lengths_scaled_by": 1.0095, "ballistic_conductance_along": {"[10-1]": {"in_quanta_of_2e2_over_h_per_nm_of_width": 14.4, "per_area_of_the_cross_section_per_fOhm_m2": 0.605, "the_bulk's_per_fOhm_m2": 1.23, "over_the_bulk's": 0.492, "quanta_with_the_chemical_potential_shifted_by_eV": {"-0.2": 14.2, "-0.1": 14.7, "+0.1": 16.0, "+0.2": 17.0}, "percent_in_the_up_spin": 43, "conductivity_over_the_bulk's_if_all_states_had_one_lifetime": 0.26}, "[1-21]": {"in_quanta_of_2e2_over_h_per_nm_of_width": 14.1, "per_area_of_the_cross_section_per_fOhm_m2": 0.59, "the_bulk's_per_fOhm_m2": 1.26, "over_the_bulk's": 0.47, "quanta_with_the_chemical_potential_shifted_by_eV": {"-0.2": 13.8, "-0.1": 14.2, "+0.1": 15.7, "+0.2": 16.5}, "percent_in_the_up_spin": 43, "conductivity_over_the_bulk's_if_all_states_had_one_lifetime": 0.26}}, "density_of_states_at_the_chemical_potential_per_eV_and_atom_of_the_conductor": 0.44, "the_bulk's_density_of_states": 0.44, "work_function_eV": 4.33, "excess_energy_eV_per_atom": 0.101, "excess_energy_per_nominal_surface_J_m2": 1.53, "moments_in_the_atoms'_spheres_muB": {"least": -0.08, "most": 0.44, "sum": 0.72}}}, "agreement_on_the_conductance_per_area": {"[10-1]": {"range_across_methods_as_percent_of_their_mean": 5, "it_is": "below the bulk's in every method"}, "[1-21]": {"range_across_methods_as_percent_of_their_mean": 5, "it_is": "below the bulk's in every method"}}, "inside_the_film": {"about": "In r²SCAN. The shares of the conductance along [10-1] weigh each state by its projections on the atoms' spheres, which favour d orbitals.", "layers": 15, "spacings_of_the_top_layers_in_the_bulk_and_here_A": [[1.222, 1.125], [1.222, 1.221], [1.222, 1.251]], "percent_of_the_conductance_by_layer_from_the_top": [["Ti", 14.1], ["N", 0.6], ["Ti", 7.4], ["N", 1.2], ["Ti", 12.6], ["N", 1.4], ["Ti", 11.8], ["N", 1.7], ["Ti", 11.8], ["N", 1.4], ["Ti", 12.6], ["N", 1.2], ["Ti", 7.4], ["N", 0.6], ["Ti", 14.1]]}, "structure_in_r²SCAN": {"repeat_A": [[2.9943, 0.0, 0.0], [1.4972, 2.5932, 0.0]], "currents'_directions": {"[10-1]": [1.0, 0.0, 0.0], "[1-21]": [0.0, -1.0, 0.0]}, "atoms_A": [["Ti", 1.497, 0.864, 7.548], ["N", 2.994, 1.729, 8.673], ["Ti", 0.0, 0.0, 9.893], ["N", 1.497, 0.864, 11.145], ["Ti", 2.994, 1.729, 12.396], ["N", 0.0, 0.0, 13.594], ["Ti", 1.497, 0.864, 14.805], ["N", 2.994, 1.729, 16.05], ["Ti", 0.0, 0.0, 17.295], ["N", 1.497, 0.864, 18.506], ["Ti", 2.994, 1.729, 19.704], ["N", 0.0, 0.0, 20.955], ["Ti", 1.497, 0.864, 22.207], ["N", 2.994, 1.729, 23.427], ["Ti", 0.0, 0.0, 24.552]], "their_moments_muB": [0.48, -0.02, -0.11, 0.0, 0.02, 0.0, -0.02, 0.0, -0.02, 0.0, 0.02, 0.0, -0.11, -0.02, 0.48]}, "notes_on_the_results": {"doubts": ["It has moments in r²SCAN, unlike the bulk in these runs. r²SCAN tends to overestimate a metal's moments, so they may be too large or spurious."]}, "run_times": ["r²SCAN relaxation of a bulk crystal, in VASP, 4 runs (2 atoms): 19 to 41 s each on 16 vCPUs (AMD EPYC, Intel Xeon).", "r²SCAN bands of a bulk crystal, in VASP (2 atoms): 343 s on 16 vCPUs (Intel Xeon).", "PBEsol relaxation of a bulk crystal, in VASP, 4 runs (2 atoms): 11 to 24 s each on 16 vCPUs (AMD EPYC, Intel Xeon).", "PBEsol bands of a bulk crystal, in VASP (2 atoms): 87 s on 16 vCPUs (Intel Xeon).", "RPBE relaxation of a bulk crystal, in VASP, 4 runs (2 atoms): 8 to 22 s each on 16 vCPUs (AMD EPYC, Intel Xeon).", "RPBE bands of a bulk crystal, in VASP (2 atoms): 105 s on 16 vCPUs (Intel Xeon).", "PBEsol relaxation of a film, in VASP, 2 runs (15 atoms): 363 to 931 s each on 16 vCPUs (AMD EPYC, Intel Xeon).", "r²SCAN relaxation of a film, in VASP, 2 runs (15 atoms): 594 to 1,313 s each on 16 vCPUs (AMD EPYC).", "r²SCAN single point of a film, in VASP, 3 runs (15 atoms): 737 to 1,482 s each on 16 vCPUs (AMD EPYC).", "r²SCAN bands of a film, in VASP (15 atoms): 12,865 s on 16 vCPUs (AMD EPYC).", "r²SCAN single point of a bulk crystal, in VASP, 2 runs (2 atoms): 26 to 90 s each on 16 vCPUs (AMD EPYC, Intel Xeon).", "PBEsol bands of a film, in VASP (15 atoms): 5,107 s on 16 vCPUs (AMD EPYC).", "PBEsol single point of a film, in VASP (15 atoms): 466 s on 16 vCPUs (Intel Xeon).", "PBEsol single point of a bulk crystal, in VASP, 2 runs (2 atoms): 15 to 23 s each on 16 vCPUs (AMD EPYC, Intel Xeon).", "RPBE bands of a film, in VASP (15 atoms): 8,803 s on 16 vCPUs (AMD EPYC).", "RPBE single point of a film, in VASP (15 atoms): 351 s on 16 vCPUs (Intel Xeon).", "RPBE single point of a bulk crystal, in VASP, 2 runs (2 atoms): 20 to 29 s each on 16 vCPUs (AMD EPYC)."]}